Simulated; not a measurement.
{"formula": "CaMgSi", "space_group": "Pnma", "property": "point defect", "of": {"defect": "Co on Mg's site"}, "method": {"name": "r²SCAN supercell at one k-point, searched from several starting structures in PBEsol, corrected for its size, and set against HSE06's band edges", "program": "VASP 6.6.1, with our DFT code for the band edges and the permittivity, and pydefect 0.10.1 for the correction", "known_error": "Twenty-nine levels of Ti to Cu, nearly all in tetrahedral semiconductors, were 0.2 eV from measured ones on average, but both in gaps of over 3.5 eV were 0.8 too high; formation energies were 0.5 eV off for Schottky and Frenkel pairs, nearly all in halides, and a like calculation of neutral oxygen vacancies was 0.8 eV off."}, "notes": ["Charges from +3 to −3 were calculated, in a supercell of 48 atoms whose images lie 11.1 Å apart. There, at one mean-value k-point, away from Γ, VASP relaxed 35 defect structures with PBEsol, and then, with r²SCAN, the best at each charge that the defect held. A relaxation stops, often at its first step in the second functional, once it is predicted to gain under 4 meV more in the first or 8 meV in the second, and that gain is counted. One that runs out of steps may have up to 50 meV left. The size correction (after Kumagai and Oba) uses a static permittivity of 24 to 28 by axis, from our DFT code's perturbation theory with r²SCAN. That functional gives this crystal a direct gap of only 0.18 eV, so the permittivity is a rough one, from a coarse k-mesh that avoids the points of high symmetry.", "Where Co has a partly filled d or f shell, its levels are less sure, since r²SCAN misplaces such a shell."], "caution": "Some of these results are doubtful; see the notes after them.", "structure": {"cell": {"a": 7.473, "b": 4.426, "c": 8.272}, "sites": [["Ca", "4c", 0.0189, 0.25, 0.1811], ["Mg", "4c", 0.1435, 0.25, 0.5639], ["Si", "4c", 0.271, 0.25, 0.8861]], "relaxed_in": "r²SCAN", "starting_structure": "a measured one from the Crystallography Open Database"}, "values": {"host_band_gap_eV": 0.29, "stable_charges": [0, -1], "transition_levels": [{"charges": "0/-1", "above_valence_band_eV": 0.1, "below_conduction_band_eV": 0.19}], "formation_energy_with_fermi_level_at_valence_band_top_eV": {"+1": 1.79, "0": 1.28, "-1": 1.38, "-2": 2.06}, "formation_energy_with_fermi_level_in_mid_gap_eV": 1.24, "growth_for_these_energies": {"favours_the_defect": "most", "chemical_potentials_from_elements_at_0_K_eV": {"Co": -0.06, "Mg": -0.09}, "in_equilibrium_with": ["solid CaMg₂ from the Materials Project", "solid Ca₂Si from the Materials Project", "solid CaCo₂Si₂ from the Materials Project"]}, "unpaired_electrons": {"0": 3, "-1": 2}}, "ground_state": {"method": "r²SCAN", "program": "our DFT code", "energy_above_hull_meV_per_atom": 0, "magnetic_order": "none"}, "notes_on_the_results": {"notes": ["Aligned by the mean electrostatic potential, HSE06's valence-band top lies 0.13 eV below r²SCAN's, and its conduction-band bottom 0.01 eV above r²SCAN's, whose gap is 0.16 eV with the supercell's settings. Unless it is said below, a deep level stays put while those edges move, so its depth changes by that edge's shift.", "At a charge of 0, with three unpaired electrons and 86% of the atoms' spin on one Co, it has 4 Si at 2.57 to 2.87 Å, 2 Mg at 3.13 to 3.18 Å and 3 Ca at 3.16 to 3.23 Å, where Mg had 4 Si at 2.73 to 2.83 Å, 2 Mg at 3.26 Å and 3 Ca at 3.29 Å. At a charge of −1, with two unpaired electrons and 97% of the atoms' spin on one Co, it has 4 Si at 2.57 to 2.98 Å, 2 Mg at 3.09 to 3.11 Å and 3 Ca at 3.12 to 3.21 Å, where Mg had 4 Si at 2.73 to 2.83 Å, 2 Mg at 3.26 Å and 3 Ca at 3.29 Å.", "With the Fermi level at the valence-band top, the formation energy is 2.42 eV at a charge of +2 and 3.27 eV at −3. By these runs those charges are never stable, and in a larger cell the defect may not keep them.", "At a charge of +1 and −2, where it isn't stable, the last carriers may be the band's own, which only so small a cell holds near the defect. Only the nearest neighbours are listed, so longer bonds may be left out.", "The remaining notes are on the crystal's structure and ground state.", "Learned potentials relaxed some other structures of this formula and put them higher, and DFT didn't calculate them, so one may still be lower.", "In r²SCAN, a gap as narrow as this crystal's is often half the real one, or less."]}, "run_times": {"this_property": ["Our DFT code, r²SCAN single point (12 atoms, 45 k-points): 5 s on 4 vCPUs (AMD EPYC).", "Our DFT code, HSE06 single point with band energies, 3 runs (12 atoms, 54 k-points): from 68 s (bands at 2 k-points) to 87 s (bands at 4 k-points) on 16 vCPUs (AMD EPYC), summing to 3.8 min.", "Our DFT code, r²SCAN single point with band energies (12 atoms, 72 k-points, bands at 4 k-points): 8 s on 4 vCPUs (AMD EPYC).", "Our DFT code, r²SCAN DFPT permittivity and Born charges with their ground state (12 atoms, 45 k-points): 84 s on 16 vCPUs (AMD EPYC).", "Our DFT code, r²SCAN DFPT Γ-point phonons with their ground state (12 atoms, 45 k-points): 5.2 min on 16 vCPUs (AMD EPYC).", "pydefect, finite-size charge corrections, 40 runs: 2 to 3 s each on 4 vCPUs, summing to 1.8 min.", "Its runs, timed or not, include those on the perfect crystal, and any on an element, but not those behind its hull of competing phases."]}}